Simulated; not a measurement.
{"formula": "Rb3PuSb2Te6", "space_group": "C2/m", "property": "altermagnetism and spin splitting", "method": {"name": "r²SCAN+rVV10", "program": "dft", "known_error": "Its classing of a given order agreed with a second analysis for all 137 antiferromagnets in our tests, so it is as sure as the calculated order and structure."}, "notes": ["These values belong to the calculated collinear order, which may well not be the real one, and another order would have others.", "The values leave out spin–orbit coupling.", "The remaining notes are on the crystal's structure and ground state.", "A partly filled 5f shell has several states in r²SCAN, and a calculation can end in one that is up to 0.1 eV per atom above the lowest, with another gap and another ranking of the magnetic orders.", "The moments on plutonium are the spins alone, without the orbital moment, which opposes the spin and is usually as large or larger. The real moments on plutonium, and their order, may be quite different, or they may vanish. With five 5f electrons plutonium's real moment is about 1 μB at most, and with six it is zero, so a larger spin here doesn't mean a larger real moment.", "With moments on an open 5f shell, the gap in r²SCAN+rVV10 was typically one to two thirds of HSE06's in our tests, both without spin–orbit coupling, which may narrow them.", "r²SCAN+rVV10 can choose the wrong magnetic order, or give one to a crystal that really has none."], "caution": "The crystal's structure or ground state is in some doubt; see the notes after the results.", "values": {"is_altermagnet": false, "largest_spin_moment_within_a_sphere_μB": 4.98}, "structure": {"cell": {"a": 7.857, "b": 13.613, "c": 8.827, "beta": 107.39}, "sites": [["Rb", "2a", 0, 0, 0], ["Rb", "4g", 0, 0.3344, 0], ["Pu", "2d", 0, 0.5, 0.5], ["Sb", "4h", 0, 0.1672, 0.5], ["Te", "4i", 0.2273, 0, 0.7017], ["Te", "8j", 0.2368, 0.3305, 0.7003]], "relaxed_in": "r²SCAN+rVV10", "starting_structure": "a calculated one from the Alexandria database"}, "ground_state": {"method": "r²SCAN+rVV10", "program": "dft", "energy_above_hull_meV_per_atom": 3, "magnetic_order": "antiferromagnetic", "kind_of_order_is_decided_in_this_method": false}, "notes_on_the_results": {"notes": ["In the calculated order, spins are opposed in 2/3 of the Pu–Pu pairs at 7.86 Å and in none at 8.83 Å. The real crystal's pattern can be another.", "It isn't an altermagnet, since a translation takes one spin's atoms to the other's, which makes the two spins' bands the same at every k-point. None of the orders that were searched is one.", "The remaining notes are on the crystal's structure and ground state.", "The magnetic order is undecided, since the lowest states are too close to rank with confidence.", "The gap depends on the order: in r²SCAN+rVV10 and on the same k-points, another state, with a net moment of 5.0 μB per formula unit, has a gap that is 0.06 eV narrower."]}}